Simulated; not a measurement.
{"formula": "K4Y3BiO8", "space_group": "R-3m", "property": "band gap", "method": {"name": "HSE06, without phonons or spin–orbit coupling, but for the values that name the coupling", "program": "dft", "known_error": "In our tests on 56 compounds of Tl, Pb or Bi, HSE06 without spin–orbit coupling missed the measured gap by 0.5 eV on average, and was usually too wide."}, "notes": ["Whether the gap is direct is left open, since the calculated cell is nearly 4 copies of a smaller one, whose bands it folds together.", "The change that spin–orbit coupling makes to the gap is from HSE06 made self-consistent with it.", "In our tests on 16 gaps under 4 eV, HSE06 with the coupling was 0.2 eV narrower than measured on average, and it can be 1 eV narrower in an ionic crystal."], "values": {"band_gap_eV": 3.95, "gap_type": null, "least_direct_gap_eV": null, "band_gap_with_spin_orbit_eV": 3.54}, "structure": {"cell": {"a": 6.98, "c": 18.599}, "sites": [["K", "3a", 0, 0, 0], ["K", "9e", 0.5, 0, 0], ["Y", "9d", 0.5, 0, 0.5], ["Bi", "3b", 0, 0, 0.5], ["O", "6c", 0, 0, 0.2285], ["O", "18h", 0.1607, 0.8393, 0.1029]], "relaxed_in": "r²SCAN", "starting_structure": "a calculated one from the Alexandria database"}, "ground_state": {"method": "r²SCAN", "program": "dft", "energy_above_hull_meV_per_atom": 23, "band_gap_eV": 3.29, "band_gap_with_spin_orbit_eV": 2.91, "magnetic_order": "none"}, "run_times": {"this_property": ["HSE06 single point with band energies, 2 runs (16 atoms): 23 s (16 k-points, bands at 4 k-points) and 42 s (25 k-points, bands at 5 k-points) on 16 vCPUs (Intel Xeon).", "HSE06+SOC single point with band energies (16 atoms, 16 k-points, bands at 4 k-points): 2.2 min on 16 vCPUs (Intel Xeon).", "Together these used 53 vCPU-minutes."]}}